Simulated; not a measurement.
{"formula": "CsCrPuO6", "space_group": "Imma", "property": "orbital make-up of the electronic states", "method": {"name": "r²SCAN+U (U = 1 eV on Cr and 1 eV on Pu), with Löwdin's projections of the states", "program": "dft", "known_error": "We haven't tested it with a U on an f shell, and without a U another choice of orbitals often changes a share by 10 to 60% of itself, and typically moves a centre by 0.1 eV, or by 0.3 for an early metal's d and 0.7 for a metal's p."}, "notes": ["The DFT code projects the states on free atoms' orbitals, made orthogonal by Löwdin's method, and our own script averages over energy, so counts and shares are approximate.", "A shell's centre is the mean energy of the middle 80% of its filled states, over all its element's atoms, and its marks are the means around their 10% and 90% points. Its count includes its share of the bonds, so a formally empty shell has one too.", "What a shell has below the lowest energy that is counted, as in the 2s bands of N, O and F, is left out, so its count can be short.", "Energies are from the Fermi level, and states are counted down to −12 eV, or −17 for Cs 5p. A shell may have gaps between its marks, so its centre is a mean and needn't be a level. Weight in a distant band can pull a mark far out, and the centre too.", "The U lowers the filled states of the shell that it acts on and raises the empty ones, so these figures depend on its size.", "In reality the 5f states of Pu are much changed by spin–orbit coupling and by correlation, which are left out, so their figures are only a rough guide.", "Densities of states are of both spins, and are converged to about 5%, except beside narrow peaks and in dips. Those at the Fermi level are averaged over about 0.1 eV, so beside a steep edge they take in its tail.", "The empty d shell of Cs isn't projected on, though those of Ca, Sr and Ba are. So the other atoms' figures take in part of that weight, and can read up to about a fifth higher than they would beside one of those three.", "The rest of the states lies in shells that aren't named, such as most elements' outer s, or in no orbital, as between the atoms. Most metals' empty p shells aren't projected on, so their neighbours' counts and shares take in part of that weight.", "The d shell of Pu is wide enough to take in part of the neighbours' states, so its weight in the filled states and at the Fermi level can be too high.", "These states are calculated without spin–orbit coupling, which would split Cs 5p.", "The remaining notes are on the crystal's structure and ground state.", "r²SCAN+U can choose the wrong magnetic order, or give one to a crystal that really has none."], "caution": "The crystal's structure or ground state is in some doubt; see the notes after the results.", "structure": {"cell": {"a": 6.944, "b": 7.761, "c": 10.293}, "sites": [["Cs", "4e", 0, 0.25, 0.6131], ["Cr", "4c", 0.25, 0.25, 0.25], ["Pu", "4a", 0, 0, 0], ["O", "4e", 0, 0.25, 0.2937], ["O", "4e", 0, 0.25, 0.9187], ["O", "16j", 0.2008, 0.0701, 0.1218]], "relaxed_in": "r²SCAN+U (U = 1 eV on Cr and 1 eV on Pu)", "starting_structure": "a calculated one from the Alexandria database"}, "values": {"filled_shells": {"Cs 5p": {"electrons_per_atom": 5.9, "centre_eV": -7.26, "lower_mark_eV": -7.5, "upper_mark_eV": -6.2}, "Cr 3d": {"electrons_per_atom": 3.9, "centre_eV": -3.72, "lower_mark_eV": -5.8, "upper_mark_eV": -0.9}, "Pu 6d": {"electrons_per_atom": 1.6, "centre_eV": -4.39, "lower_mark_eV": -6.3, "upper_mark_eV": -2.6}, "Pu 5f": {"electrons_per_atom": 4.7, "centre_eV": -2.95, "lower_mark_eV": -4.5, "upper_mark_eV": -1.7}, "O 2p": {"electrons_per_atom": 4.6, "centre_eV": -3.37, "lower_mark_eV": -5.5, "upper_mark_eV": -1.5}}, "states_at_the_fermi_level_per_eV_per_atom": 0.074, "mean_states_per_eV_per_atom_in_ranges_from_the_fermi_level": {"−1.5 to 0 eV": 0.31, "−0.3 to 0 eV": 0.073, "0 to 0.3 eV": 0.091, "0 to 1.5 eV": 0.53}, "shares_at_the_fermi_level_percent": {"O 2p": 48, "Cr 3d": 41, "Pu 5f": 6, "the rest": 4}, "states_at_the_fermi_level_per_eV_per_atom_of_its_element": {"Cr 3d": 0.28, "Pu 6d": 0.003, "Pu 5f": 0.039, "O 2p": 0.054}}, "ground_state": {"method": "r²SCAN+U", "program": "dft", "energy_above_hull_meV_per_atom": 219, "magnetic_order": "ferromagnetic"}, "notes_on_the_results": {"notes": ["Within 1.5 eV of the Fermi level the density of states, per eV and atom and averaged over about 0.1 eV, is highest (1.23) at +1.10 eV. It stays above half of that from +0.93 to +1.48 eV.", "The remaining notes are on the crystal's structure and ground state.", "The ground state's moments on plutonium are the spins alone, without the orbital moments that spin–orbit coupling brings. The real moments on plutonium, and their order, may be quite different, or they may vanish.", "The electrons with a U may settle in several states, and this is the lowest that a search found in this cell.", "The crystal comes out as a metal with its U, which suits insulators: a U favours moments, and an order of charges or orbitals that would open a gap can be missed."]}, "run_times": {"this_property": ["r²SCAN+U single point with density of states (18 atoms, 6×6×6 k-mesh, 12×12×12 k-mesh for the density of states, spin-polarised): 3.4 min on 16 vCPUs (Intel Xeon)."]}}